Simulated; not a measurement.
{"formula": "Hf2NiPdCu2Al2", "space_group": "P-4m2", "property": "orbital make-up of the electronic states", "method": {"name": "r²SCAN, with Löwdin's projections of the states", "program": "our DFT code", "known_error": "In our tests on 61 crystals, our DFT code and VASP agreed within 0.05 eV on a centre and 1 point on a share nine times in ten, but another choice of orbitals often changes a share by 10 to 60% of itself, and typically moves a centre by 0.1 eV, or by 0.3 for an early metal's d and 0.7 for a metal's p."}, "notes": ["Our DFT code projects the states on free atoms' orbitals, made orthogonal by Löwdin's method, and our own script averages over energy, so counts and shares are approximate.", "A shell's centre is the mean energy of the middle 80% of its filled states, over all its element's atoms, and its marks are the means around their 10% and 90% points. Its count includes its share of the bonds, so a formally empty shell has one too.", "Energies are from the Fermi level, and states are counted down to −12 eV, or −17 for Hf 5d and Al 3p. A shell may have gaps between its marks, so its centre is a mean and needn't be a level. Weight in a distant band can pull a mark far out, and the centre too.", "Densities of states are of both spins, and are converged to about 5%, except beside narrow peaks and in dips. Those at the Fermi level are averaged over about 0.1 eV, so beside a steep edge they take in its tail.", "The rest of the states lies in shells that aren't named, such as most elements' outer s, or in no orbital, as between the atoms. Most metals' empty p shells aren't projected on, so their neighbours' counts and shares take in part of that weight.", "These states are calculated without spin–orbit coupling, which would split Hf 5d."], "structure": {"cell": {"a": 4.362, "c": 6.24}, "sites": [["Hf", "2g", 0, 0.5, 0.2376], ["Ni", "1a", 0, 0, 0], ["Pd", "1c", 0.5, 0.5, 0.5], ["Cu", "1b", 0.5, 0.5, 0], ["Cu", "1d", 0, 0, 0.5], ["Al", "2g", 0, 0.5, 0.7553]], "relaxed_in": "r²SCAN", "starting_structure": "a calculated one from the Open Quantum Materials Database"}, "values": {"filled_shells": {"Hf 5d": {"electrons_per_atom": 3.3, "centre_eV": -2.78, "lower_mark_eV": -5.8, "upper_mark_eV": -0.4}, "Ni 3d": {"electrons_per_atom": 8.8, "centre_eV": -2.08, "lower_mark_eV": -3.2, "upper_mark_eV": -0.9}, "Pd 4d": {"electrons_per_atom": 9.2, "centre_eV": -4.03, "lower_mark_eV": -5.4, "upper_mark_eV": -2.3}, "Cu 3d": {"electrons_per_atom": 9.7, "centre_eV": -3.59, "lower_mark_eV": -4.5, "upper_mark_eV": -2.4}, "Al 3p": {"electrons_per_atom": 2.6, "centre_eV": -3.26, "lower_mark_eV": -6.2, "upper_mark_eV": -0.6}}, "states_at_the_fermi_level_per_eV_per_atom": 0.37, "mean_states_per_eV_per_atom_in_ranges_from_the_fermi_level": {"−1.5 to 0 eV": 0.62, "−0.3 to 0 eV": 0.55, "0 to 0.3 eV": 0.27, "0 to 1.5 eV": 0.28}, "shares_at_the_fermi_level_percent": {"Hf 5d": 44, "Al 3p": 17, "Ni 3d": 15, "Cu 3d": 9, "Pd 4d": 6, "the rest": 10}, "states_at_the_fermi_level_per_eV_per_atom_of_its_element": {"Hf 5d": 0.64, "Ni 3d": 0.44, "Pd 4d": 0.17, "Cu 3d": 0.13, "Al 3p": 0.26}}, "ground_state": {"method": "r²SCAN", "program": "our DFT code", "energy_above_hull_meV_per_atom": 21, "magnetic_order": "none"}, "notes_on_the_results": {"notes": ["Within 1.5 eV of the Fermi level the density of states, per eV and atom and averaged over about 0.1 eV, is highest (0.71) at −1.10 eV. Within 1.5 eV of the Fermi level it is lowest (0.19) at +0.40 eV."]}, "run_times": {"this_property": ["Our DFT code, r²SCAN single point with density of states (8 atoms, 384 k-points, 2,475-point k-mesh for the density of states): 26 s on 16 vCPUs (AMD EPYC)."]}}